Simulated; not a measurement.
{"material": "amorphous SiO₂/largely crystalline HfO₂ with an oxide layer of Ba", "family": "dipole layers between amorphous silica and largely crystalline hafnia", "design": {"dopant": "Ba", "codopant": null, "share": 50}, "added_cations_1e14_per_cm2": {"Ba": 7.26}, "method": "Learned potentials made this structure. NEP89 quenched the two films, and PET-MAD relaxed them, and then, with every mass set to 25 u, melted the middle of the stack at 5000 K, held it at 3200 K for 4.5 ps, cooled it to 1400 K in 9 ps and then to 100 K, and relaxed it. r²SCAN at 500 eV (PAW, Γ point, dipole correction) then relaxed it for up to 12 steps, towards 0.12 eV/Å. Atoms tagged 0 stayed where the potentials put them, and those tagged 2 moved as one body. The undoped stacks' and crystalline oxides' values were calculated beforehand in the DFT code, with the same PAW files. A threshold shift is the vacuum step of a blank, which is the same stack with a layer of HfO₂, less this stack's.", "check_against_measurements": "This method missed its check: for six elements, differences between mean shifts were 0.32 V off, where 0.25 was allowed and predicting no change gives 0.44. That supports a large change's direction, and not its size. The other quantities are unchecked. No measured shift was compared for Ba.", "limits": "There is no silicon channel, gate metal or fixed charge, and the layer was put at the interface by hand. The potentials have no explicit long-range electrostatics. PET-MAD's energies favour large dipoles more than r²SCAN's do, so it probably exaggerates differences between layers. The slab's free faces can set its gap. The melt's height is fixed by an assumed volume for each oxide, which the added thickness mostly repeats.", "note": "This is one small glass. Its step scatters from glass to glass by 0.6 to 1.2 V, depending on the layer, so only the mean of many is a prediction. A state's shares are as the DFT code divides it among the atoms, and another division would give other shares.", "zero_of_the_shifts": "The blank only adds HfO₂ to HfO₂, which should shift nothing, yet its vacuum step lies 0.26 ± 0.05 V from that of the stack with no layer, for an unknown cause. So the zero of these shifts is unsure by about that much, and those from the blank were mostly more negative than the measured ones.", "threshold_shift_of_all_cells_V": {"mean": -1.329, "standard_error": 0.079, "cells": 126, "mean_from_the_stack_with_no_layer": -1.066}, "r2SCAN": {"vacuum_step_hafnia_less_silica_eV": -1.398, "slab_gap_eV": 3.486, "highest_filled_state_shares": {"O": 0.9, "Si": 0.0, "Hf": 0.01, "Ba": 0.1}, "lowest_empty_state_shares": {"O": 0.39, "Si": 0.0, "Hf": 0.61, "Ba": 0.0}, "threshold_shift_V": -0.173, "largest_force_left_eV_per_angstrom": 0.086, "dopants": {"Ba": {"effective_coordination_number": 4.76, "oxygen_bond_angstrom": 2.641, "share_of_its_oxygens_on_Si": 0.35, "share_of_its_oxygens_on_Hf": 0.61}}, "Si_O_Si_bridges": 45, "oxygens_on_one_Si": 6, "O_O_bonds": 0}, "structure_from_the_learned_potentials": {"cell_angstrom": [10.5, 10.5, 30.0], "elements": "O Si Si O O Si Si O O Si O O O O O O Si Si O O O O O Si O O O O O Si O O Si Si Si O O O O O Si O Si O O Si O Si O O O O O O Si Si Si O Si O Si O O O O O Si Si Si O O O O O O O Hf O O Hf Hf O Hf O Hf O O Hf O O O Hf O O Hf O Hf O O Hf O O O O Hf O O O Hf Hf O O O Hf O Hf O Hf O O O Hf O Hf O Hf O O O Hf O O Hf O O Hf O Hf O O O Hf O O O O Ba Ba O O Ba O Ba O O Ba O Ba Ba Ba", "tags": "0111011010010010000011001111000001011000110100110100011000110100110110001221211212112121121222211112112222122112222121112112211212111221221121221111111111111111", "positions_angstrom": [[3.617, 1.126, 7.575], [10.354, 3.138, 11.031], [6.662, 1.519, 11.142], [7.666, 0.742, 10.145], [2.63, 7.328, 5.748], [7.079, 6.987, 12.092], [2.481, 2.171, 11.569], [6.095, 4.151, 5.985], [1.064, 10.285, 14.492], [1.507, 3.139, 6.371], [9.418, 0.23, 6.202], [1.959, 8.281, 10.176], [2.141, 4.634, 6.132], [0.182, 6.115, 6.194], [6.046, 2.796, 10.351], [10.441, 2.784, 6.039], [6.279, 2.517, 6.176], [1.749, 6.162, 6.524], [7.219, 9.412, 7.054], [8.988, 1.961, 8.125], [1.616, 0.949, 12.257], [9.818, 3.153, 12.56], [2.459, 2.173, 5.474], [8.832, 9.543, 7.155], [5.759, 6.484, 11.178], [4.481, 8.681, 11.177], [0.439, 9.046, 12.183], [2.265, 7.193, 12.68], [9.32, 8.074, 6.759], [2.61, 7.685, 8.844], [4.846, 8.746, 6.515], [6.202, 2.205, 7.774], [6.778, 5.261, 6.976], [0.53, 10.466, 12.981], [9.443, 6.507, 7.13], [10.082, 1.658, 10.365], [7.409, 2.11, 12.44], [1.699, 2.822, 7.966], [9.465, 6.393, 8.762], [7.808, 2.2, 5.724], [1.286, 7.773, 11.568], [6.831, 8.595, 12.266], [3.26, 8.761, 6.292], [0.318, 6.556, 11.089], [5.09, 1.649, 5.459], [9.194, 1.832, 6.5], [2.977, 1.636, 10.096], [5.405, 9.459, 12.3], [9.324, 9.931, 8.653], [8.301, 6.564, 11.145], [3.969, 6.852, 9.158], [2.619, 8.9, 7.769], [6.53, 4.688, 8.476], [1.444, 3.381, 11.136], [8.804, 2.104, 13.262], [3.077, 2.262, 8.602], [6.088, 8.315, 7.421], [6.265, 6.781, 6.931], [9.549, 5.971, 10.308], [9.605, 4.346, 10.273], [3.602, 1.123, 5.944], [3.498, 2.711, 12.669], [8.343, 5.433, 6.631], [1.749, 6.509, 8.132], [5.59, 0.455, 11.682], [9.523, 0.618, 13.118], [5.746, 3.326, 8.852], [9.051, 0.909, 9.343], [5.064, 7.576, 10.146], [5.972, 8.356, 9.054], [3.092, 10.142, 5.441], [4.138, 3.494, 8.702], [1.168, 0.887, 18.569], [0.219, 7.822, 22.535], [0.268, 9.574, 24.49], [8.96, 0.413, 19.459], [1.633, 9.572, 23.015], [1.403, 6.061, 20.851], [6.252, 9.565, 20.768], [6.882, 2.565, 23.034], [0.187, 7.649, 20.334], [5.471, 0.82, 22.545], [8.618, 6.534, 15.124], [3.558, 0.508, 19.499], [9.474, 4.316, 24.126], [8.922, 8.06, 19.274], [8.326, 9.569, 24.555], [8.011, 2.494, 19.241], [6.654, 4.26, 18.866], [7.994, 4.315, 22.747], [10.306, 5.644, 15.117], [6.882, 6.066, 23.033], [3.069, 9.57, 24.549], [8.328, 6.069, 24.555], [1.633, 2.571, 23.012], [8.267, 2.311, 17.346], [5.232, 7.608, 20.416], [9.291, 8.275, 15.167], [4.223, 2.863, 20.046], [6.885, 9.567, 23.029], [1.129, 7.925, 18.569], [3.755, 8.355, 19.408], [5.512, 2.565, 24.506], [5.467, 4.315, 22.547], [1.632, 6.072, 23.015], [2.748, 7.822, 22.731], [6.413, 7.6, 18.818], [7.997, 7.817, 22.742], [9.472, 7.818, 24.125], [5.471, 4.357, 20.482], [4.252, 5.843, 20.147], [5.468, 7.811, 22.546], [8.327, 2.565, 24.559], [9.474, 0.819, 24.124], [5.513, 6.064, 24.506], [2.393, 9.536, 18.588], [0.217, 4.32, 22.534], [5.241, 0.996, 20.429], [1.5, 2.495, 20.856], [6.754, 6.051, 20.888], [0.269, 2.571, 24.491], [2.673, 2.355, 18.813], [6.64, 2.565, 20.963], [4.215, 4.319, 24.127], [5.512, 9.568, 24.496], [0.17, 4.337, 20.325], [1.086, 9.568, 20.78], [2.751, 0.82, 22.729], [6.46, 0.994, 18.928], [4.216, 7.818, 24.127], [7.848, 5.99, 16.89], [7.282, 9.596, 17.076], [0.175, 0.927, 20.408], [2.746, 4.324, 22.731], [0.268, 6.069, 24.492], [7.498, 9.524, 18.953], [0.222, 0.825, 22.533], [4.217, 0.818, 24.126], [1.434, 4.005, 18.711], [9.501, 2.621, 20.619], [7.999, 0.818, 22.739], [7.992, 6.083, 19.042], [3.07, 2.57, 24.542], [3.07, 6.072, 24.547], [3.007, 9.396, 16.762], [3.9, 6.131, 15.585], [9.276, 0.148, 16.048], [6.285, 3.501, 16.388], [7.175, 6.319, 13.57], [8.537, 2.48, 14.775], [3.309, 0.918, 14.816], [4.795, 9.523, 13.772], [5.38, 8.2, 16.028], [9.219, 4.349, 18.804], [9.44, 6.016, 20.527], [10.295, 3.632, 16.53], [3.496, 2.582, 17.073], [3.88, 5.329, 13.168], [1.46, 7.747, 15.082], [2.91, 6.021, 18.019]]}, "structure_after_r2SCAN": {"cell_angstrom": [10.5, 10.5, 30.0], "elements": "O Si Si O O Si Si O O Si O O O O O O Si Si O O O O O Si O O O O O Si O O Si Si Si O O O O O Si O Si O O Si O Si O O O O O O Si Si Si O Si O Si O O O O O Si Si Si O O O O O O O Hf O O Hf Hf O Hf O Hf O O Hf O O O Hf O O Hf O Hf O O Hf O O O O Hf O O O Hf Hf O O O Hf O Hf O Hf O O O Hf O Hf O Hf O O O Hf O O Hf O O Hf O Hf O O O Hf O O O O Ba Ba O O Ba O Ba O O Ba O Ba Ba Ba", "tags": "0111011010010010000011001111000001011000110100110100011000110100110110001221211212112121121222211112112222122112222121112112211212111221221121221111111111111111", "positions_angstrom": [[3.617, 1.126, 7.575], [10.41, 3.054, 11.002], [6.63, 1.454, 11.085], [7.658, 0.736, 10.084], [2.63, 7.328, 5.748], [7.108, 6.825, 12.02], [2.486, 1.963, 11.557], [6.095, 4.151, 5.985], [0.927, 10.106, 14.432], [1.507, 3.139, 6.371], [9.418, 0.23, 6.202], [1.96, 8.279, 10.171], [2.141, 4.634, 6.132], [0.182, 6.115, 6.194], [5.987, 2.75, 10.343], [10.441, 2.784, 6.039], [6.279, 2.517, 6.176], [1.749, 6.162, 6.524], [7.219, 9.412, 7.054], [8.988, 1.961, 8.125], [1.59, 0.732, 12.172], [9.81, 3.055, 12.504], [2.459, 2.173, 5.474], [8.832, 9.543, 7.155], [5.815, 6.375, 11.056], [4.516, 8.568, 11.219], [0.38, 8.851, 12.157], [2.332, 7.081, 12.611], [9.32, 8.074, 6.759], [2.61, 7.685, 8.844], [4.846, 8.746, 6.515], [6.202, 2.205, 7.774], [6.778, 5.261, 6.976], [0.472, 10.294, 12.902], [9.443, 6.507, 7.13], [10.131, 1.587, 10.329], [7.379, 2.078, 12.357], [1.699, 2.822, 7.966], [9.465, 6.393, 8.762], [7.808, 2.2, 5.724], [1.323, 7.662, 11.531], [6.916, 8.444, 12.189], [3.26, 8.761, 6.292], [0.417, 6.416, 11.017], [5.09, 1.649, 5.459], [9.194, 1.832, 6.5], [2.984, 1.554, 10.055], [5.508, 9.332, 12.284], [9.324, 9.931, 8.653], [8.385, 6.406, 11.156], [3.969, 6.852, 9.158], [2.619, 8.9, 7.769], [6.53, 4.688, 8.476], [1.502, 3.249, 11.2], [8.785, 1.98, 13.138], [3.077, 2.262, 8.602], [6.088, 8.315, 7.421], [6.265, 6.781, 6.931], [9.616, 5.872, 10.268], [9.71, 4.253, 10.19], [3.602, 1.123, 5.944], [3.524, 2.411, 12.673], [8.343, 5.433, 6.631], [1.749, 6.509, 8.132], [5.64, 0.324, 11.639], [9.474, 0.486, 12.938], [5.746, 3.326, 8.852], [9.059, 0.896, 9.325], [5.091, 7.528, 10.128], [5.972, 8.356, 9.054], [3.092, 10.142, 5.441], [4.138, 3.494, 8.702], [1.124, 0.184, 18.339], [0.153, 7.067, 22.272], [0.202, 8.818, 24.227], [8.919, -0.314, 19.15], [1.568, 8.817, 22.752], [1.356, 5.321, 20.596], [6.212, 8.814, 20.518], [6.816, 1.81, 22.77], [0.165, 6.91, 20.069], [5.405, 0.065, 22.282], [8.626, 6.031, 14.964], [3.514, -0.211, 19.249], [9.408, 3.561, 23.862], [8.895, 7.33, 19.044], [8.26, 8.814, 24.292], [7.934, 1.77, 18.976], [6.584, 3.549, 18.605], [7.928, 3.56, 22.484], [10.328, 5.174, 14.921], [6.816, 5.311, 22.77], [3.003, 8.815, 24.286], [8.262, 5.314, 24.292], [1.567, 1.816, 22.749], [8.159, 1.66, 17.084], [5.176, 6.871, 20.137], [9.311, 7.762, 15.031], [4.154, 2.112, 19.881], [6.82, 8.812, 22.766], [1.103, 7.188, 18.288], [3.753, 7.634, 19.066], [5.446, 1.81, 24.243], [5.401, 3.56, 22.284], [1.566, 5.317, 22.752], [2.682, 7.067, 22.468], [6.383, 6.859, 18.566], [7.931, 7.062, 22.479], [9.406, 7.063, 23.862], [5.404, 3.619, 20.219], [4.207, 5.109, 19.848], [5.402, 7.056, 22.283], [8.261, 1.81, 24.296], [9.409, 0.063, 23.861], [5.447, 5.308, 24.243], [2.336, 8.835, 18.364], [0.151, 3.565, 22.271], [5.199, 0.251, 20.174], [1.437, 1.749, 20.608], [6.694, 5.306, 20.64], [0.204, 1.816, 24.228], [2.604, 1.659, 18.642], [6.59, 1.827, 20.697], [4.15, 3.564, 23.864], [5.446, 8.812, 24.233], [0.096, 3.603, 20.095], [1.051, 8.823, 20.513], [2.685, 0.064, 22.466], [6.409, 0.237, 18.676], [4.15, 7.063, 23.864], [7.909, 5.319, 16.687], [7.236, 8.854, 16.841], [0.101, 0.186, 20.142], [2.681, 3.569, 22.468], [0.202, 5.314, 24.229], [7.468, 8.784, 18.709], [0.156, 0.07, 22.27], [4.151, 0.063, 23.863], [1.361, 3.303, 18.507], [9.44, 1.868, 20.359], [7.933, 0.062, 22.476], [7.95, 5.372, 18.838], [3.004, 1.815, 24.279], [3.004, 5.317, 24.284], [2.936, 8.852, 16.53], [3.941, 5.509, 15.352], [9.005, -0.326, 15.723], [6.275, 3.088, 16.084], [7.116, 6.081, 13.46], [8.475, 2.297, 14.647], [3.276, 0.568, 14.772], [4.992, 9.388, 13.787], [5.261, 7.663, 15.835], [9.142, 3.624, 18.602], [9.394, 5.298, 20.31], [10.257, 3.127, 16.34], [3.442, 2.084, 16.94], [3.849, 5.017, 12.911], [1.349, 7.394, 14.96], [2.869, 5.26, 17.703]]}, "run_times": ["melt and quench of 2 cells with the learned potential PET-MAD, 64 runs (160 atoms): 2,282 to 7,462 s each on 4 vCPUs (AMD EPYC, Intel Xeon).", "r²SCAN relaxation, 126 runs (160 atoms): 100 to 864 s each on 16 vCPUs (AMD EPYC, Intel Xeon).", "HSE06 single point, 4 runs (160 atoms): 441 to 710 s each on 16 vCPUs (AMD EPYC, Intel Xeon)."]}